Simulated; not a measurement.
{"formula": "UOBr2", "space_group": "Cm", "property": "magnetic ground state among collinear orders", "method": {"name": "r²SCAN+rVV10", "program": "dft", "known_error": "On compounds of Ce, Yb and the actinides in our tests, it told rightly whether a magnet has a net moment or is an antiferromagnet in 29 of 41, and gave moments to 30 of 43 that have no magnetic order."}, "notes": ["The moments are spins alone, and a site's is that within a sphere whose radius is about 0.4 of its atom's shortest bond.", "The values with spin–orbit coupling rest on a further run, with no atom moved and the spins started along c. All the others leave it out. A small change in an actinide's spin doesn't show that the coupling matters little.", "A partly filled 5f shell has several states in r²SCAN, and a calculation can end in one that is up to 0.1 eV per atom above the lowest, with another gap and another ranking of the magnetic orders.", "The moments on uranium are the spins alone, without the orbital moment, which opposes the spin and is usually as large or larger. The real moments on uranium, and their order, may be quite different, or they may vanish.", "r²SCAN puts the filled 5f levels of uranium too high and the empty ones too low, so the real gap may be much wider than r²SCAN's, as it was by 1.5 to 2 eV in our tests of three dioxides.", "The ground state's two gaps alone don't show whether spin–orbit coupling has inverted the bands.", "With spin–orbit coupling a gap in r²SCAN+rVV10 is usually too narrow, unless the bands are inverted, so it needn't be nearer the real one than the gap without."], "caution": "Some of these results are doubtful; see the notes after them.", "structure": {"cell": {"a": 6.653, "b": 3.926, "c": 7.605, "beta": 107.16}, "sites": [["U", "2a", 0, 0, 0], ["O", "2a", 0.3345, 0, 0], ["Br", "2a", 0.5713, 0, 0.7138], ["Br", "2a", 0.7644, 0, 0.286]], "relaxed_in": "r²SCAN+rVV10", "starting_structure": "a calculated one from the Alexandria database"}, "values": {"magnetic_order": "ferromagnetic", "kind_of_order_is_decided_in_this_method": false, "net_moment_μB_per_formula_unit": 2.0, "magnetisation_T": 0.25, "site_moments_μB": {"U": 1.67, "O": -0.04}, "with_spin_orbit": {"sizes_of_spin_moments_μB": {"U": 1.54}, "net_spin_moment_μB_per_formula_unit": 1.87}, "without_it_on_the_same_k_points": {"sizes_of_spin_moments_μB": {"U": 1.67}, "net_spin_moment_μB_per_formula_unit": 2.0}, "list_of_orders_from_another_structure_or_filling": [{"order": "spins opposed in 2/3 of the U–U pairs at 3.84 Å, 1/3 at 6.65 Å and 1/3 at 7.72 Å", "energy_meV_per_magnetic_atom": -24}, {"order": "parallel spins", "energy_meV_per_magnetic_atom": 0}, {"order": "spins opposed in none of the U–U pairs at 3.84 Å, none at 6.65 Å and all at 7.72 Å", "energy_meV_per_magnetic_atom": 0.6}, {"order": "spins opposed in 2/3 of the U–U pairs at 3.84 Å, 2/3 at 6.65 Å and 1/3 at 7.72 Å", "energy_meV_per_magnetic_atom": 20}]}, "ground_state": {"method": "r²SCAN+rVV10", "program": "dft", "energy_above_hull_meV_per_atom": 3}, "notes_on_the_results": {"notes": ["By their coarse meshes of k-points, the list's energies can be several meV off.", "The magnetic order is undecided, since an order that lay near or below parallel spins in rougher runs has no final run on this structure. The values are for the lowest that has one.", "This is the lowest state found from ten collinear starts. The list's distances and energies, per U, are from rougher runs with fewer k-points, on the structure to which parallel spins first relaxed. With the two compared states relaxed and with the full k-points, the best other state of short period (spins opposed in 2/3 of the pairs at 3.84 Å, 2/3 at 6.65 Å and 2/3 at 7.72 Å) lies 28 meV per U higher. An order that turns over less often, as with two layers up and two down, or unevenly, as with one spin in four, lies closer to parallel spins, at +19.8 meV per U with the full k-points, but isn't counted as the best other state. The list leaves out further states, from +20 up.", "Parallel spins gain 75 meV per U by a distortion that changes the crystal's symmetry, to which an opposed order led. Much of that gain may come from another filling of the f orbitals, and not from the atoms' moves.", "A distortion to a lower symmetry shifts atoms by up to 0.04 Å, which is averaged out in the structure that is given. Before that averaging, U has 3 O (1 at 2.22, 1 at 2.23 and 1 at 2.28 Å).", "Another order, which lay 0.6 meV per U above parallel spins in the rougher runs, has no final run on this state's structure. So their lead may be smaller.", "The list is from before parallel spins gained 75 meV per U, so its differences hold much of that gain, and aren't couplings of the spins."]}}